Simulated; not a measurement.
{"formula": "Ca2BiAlO6", "space_group": "P2_1/c", "property": "spin–orbit splittings at the band edges", "method": {"name": "r²SCAN with spin–orbit coupling", "program": "dft", "known_error": "In our tests on 11 semiconductors with no atom heavier than tellurium, r²SCAN's split-off energies were typically 5% under the measured ones (in Carrier and Wei, arXiv:cond-mat/0403409), while its gaps are usually too narrow, and its spin splittings have had only one test against measurement (Sakano et al., arXiv:1205.3005)."}, "notes": ["The bands, and so the gap, were made self-consistent with spin–orbit coupling, with no atom moved.", "The crystal has an inversion, which with time reversal keeps every level twofold, so no band's spins are split.", "Coordinates of k are in the reciprocal axes of the conventional cell.", "The remaining notes are on the crystal's structure and ground state.", "The gap in r²SCAN is typically 20 to 30% too narrow, by our tests."], "structure": {"cell": {"a": 5.437, "b": 5.564, "c": 9.443, "beta": 124.83}, "sites": [["Ca", "4e", 0.2639, 0.0507, 0.751], ["Bi", "2a", 0, 0, 0], ["Al", "2d", 0.5, 0, 0.5], ["O", "4e", 0.1679, 0.0305, 0.2618], ["O", "4e", 0.2614, 0.694, 0.048], ["O", "4e", 0.3599, 0.2152, 0.0502]], "relaxed_in": "r²SCAN", "starting_structure": "a calculated one from the Alexandria database"}, "values": {"r²SCAN_gap_without_the_coupling_eV": 2.31, "r²SCAN_gap_with_the_coupling_eV": 2.34, "valence_top_at": "zone-boundary point k = (0.5, 0.5, −0.5)", "conduction_bottom_at": "Γ", "valence_spin_splitting_meV": 0, "valence_spin_splitting_coefficient_α_eV_Å": 0, "conduction_spin_splitting_meV": 0, "conduction_spin_splitting_coefficient_α_eV_Å": 0}, "ground_state": {"method": "r²SCAN", "program": "dft", "energy_above_hull_meV_per_atom": 16, "magnetic_order": "none"}, "notes_on_the_results": {"notes": ["Without the coupling, neither edge is a threefold level that lies clear of the other bands, so no split-off energy is given."]}, "run_times": {"this_property": ["r²SCAN+SOC single point with band energies (20 atoms, 36 k-points, with a search for the band edges over many further k-points): 19 s on 16 vCPUs (AMD EPYC)."]}}